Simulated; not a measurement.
{"formula": "Ti5Pt", "space_group": "Cmmm", "property": "a calculation that gave no result", "of": {"calculation": "magnetocrystalline anisotropy", "settings": {"functional": "r2SCAN", "self-consistent": false}}, "method": {"name": "magnetocrystalline anisotropy, for the crystal as relaxed in r²SCAN", "program": "dft"}, "caution": "The crystal's structure or ground state is in some doubt; see the notes after the results.", "structure": {"cell": {"a": 4.392, "b": 13.716, "c": 3.299}, "sites": [["Ti", "2a", 0, 0, 0], ["Ti", "4i", 0, 0.34, 0], ["Ti", "4j", 0, 0.1725, 0.5], ["Pt", "2c", 0.5, 0, 0.5]], "relaxed_in": "r²SCAN", "starting_structure": "a calculated one from the Alexandria database"}, "ground_state": {"method": "r²SCAN", "program": "dft", "energy_above_hull_meV_per_atom": 80, "magnetic_order": "antiferromagnetic"}, "notes_on_the_results": {"notes": ["The anisotropy is not settled, since the spins' response to spin–orbit coupling could not be solved.", "The remaining notes are on the crystal's structure and ground state.", "Only some starts reach its moments, and DFT often gives such a metal moments that the real one lacks, so this one's may not be real."]}, "run_times": {"this_calculation": ["r²SCAN single point with force-theorem magnetic anisotropy, stopped by an error (12 atoms, 300 k-points, spin-polarised): 26 s on 16 vCPUs (AMD EPYC)."]}}